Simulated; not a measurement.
{"formula": "MgSnTeO6", "space_group": "P321", "property": "Mössbauer parameters", "of": {"nucleus": "119Sn"}, "method": {"name": "r²SCAN", "program": "dft", "known_error": "In our tests its isomer shifts missed 27 measured ones by 0.12 mm/s on average, and its splittings were typically a quarter off, and too large for tin(II)."}, "notes": ["The parameters are for atoms at rest. Velocities are for the γ ray of 23.87 keV. The splitting has the sign of eQVzz, for the excited level's tabulated quadrupole moment Q of −132 mb (Stone, IAEA, INDC(NDS)-0833, 2021).", "The isomer shift is against CaSnO₃ or SnO₂, from the density at the nucleus by a straight line that is fitted to the measured shifts of 27 sites. How well it ranks similar crystals hasn't been tested.", "Spin–orbit coupling is left out, which can move the gradients at and beside Sn and Te. In our tests it moved some heavy elements' by next to nothing, and Bi's in Bi₂Se₃ by over half.", "The remaining notes are on the crystal's structure and ground state.", "The gap in r²SCAN is typically 20 to 30% too narrow, by our tests."], "structure": {"cell": {"a": 8.748, "c": 4.696}, "sites": [["Mg", "3e", 0.3669, 0, 0], ["Sn", "3f", 0.6979, 0, 0.5], ["Te", "1a", 0, 0, 0], ["Te", "2d", "1/3", "2/3", 0.4879], ["O", "6g", 0.0937, 0.2105, 0.2246], ["O", "6g", 0.1227, 0.5845, 0.2639], ["O", "6g", 0.2211, 0.454, 0.7173]], "relaxed_in": "r²SCAN", "starting_structure": "a guess, made by putting other elements into another crystal's structure, and relaxing or resizing it with learned potentials"}, "values": {"sites": {"Sn": {"isomer_shift_mm_per_s": 0.08, "quadrupole_splitting_mm_per_s": 0.32, "Vzz_1e21_V_per_m2": -3.86, "asymmetry": 0.06, "Vzz_axis": "at 62° to its shortest bond (to O)"}}}, "ground_state": {"method": "r²SCAN", "program": "dft", "energy_above_hull_meV_per_atom": 0, "magnetic_order": "none"}, "notes_on_the_results": {"notes": ["By Löwdin's projections, Sn's valence shell holds 0.82 s and 1.45 p electrons, of which the p orbital along the axis of Vzz holds 0.49 electrons, and the two across it 0.48 each on average. These counts move charge from anions to cations, so they compare only between sites with like neighbours, and to about 0.03 electron. In our tests an imbalance of under 0.2 electron followed the gradient poorly. In a few test crystals an s electron was worth about +3.6 mm/s of shift, and a p electron −0.4."]}, "run_times": {"this_property": ["r²SCAN single point with electric field gradients (27 atoms, 180 k-points): 11 s on 16 vCPUs (AMD EPYC).", "r²SCAN single point (27 atoms, 180 k-points): 24 s on 16 vCPUs (AMD EPYC).", "Together these used 9.3 vCPU-minutes."]}}